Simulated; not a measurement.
{"formula": "HfNiAuAl", "space_group": "P-3m1", "property": "Mössbauer parameters", "of": {"nucleus": "197Au"}, "method": {"name": "r²SCAN", "program": "dft", "known_error": "Those of linear gold(I) were 11 to 38% too small, and those of square-planar gold(III) up to 1.9 mm/s off, most of all where the measured one is near zero."}, "notes": ["Spin–orbit coupling is left out, which can move the gradients at and beside Hf and Au. In our tests it moved some heavy elements' by next to nothing, and Bi's in Bi₂Se₃ by over half.", "The line was fitted to shifts from −1.47 to +2.45 mm/s, so one outside that range may be further off."], "values": {"sites": {"Au": {"isomer_shift_mm_per_s": null, "quadrupole_splitting_mm_per_s": -0.47, "Vzz_1e21_V_per_m2": -4.47, "asymmetry": 0, "Vzz_axis": "along c (towards a neighbouring Ni)"}}}, "structure": {"cell": {"a": 4.239, "c": 8.347}, "sites": [["Hf", "2d", "1/3", "2/3", 0.2259], ["Ni", "2d", "1/3", "2/3", 0.9238], ["Au", "2d", "1/3", "2/3", 0.6015], ["Al", "1a", 0, 0, 0], ["Al", "1b", 0, 0, 0.5]], "relaxed_in": "r²SCAN", "starting_structure": "a calculated one from the Open Quantum Materials Database"}, "ground_state": {"method": "r²SCAN", "program": "dft", "energy_above_hull_meV_per_atom": 34, "magnetic_order": "none"}, "notes_on_the_results": {"notes": ["The parameters are for atoms at rest. Velocities are for the γ ray of 77.3 keV. The splitting has the sign of eQVzz, for the ground level's tabulated quadrupole moment Q of +547 mb (Stone, IAEA, INDC(NDS)-0833, 2021).", "At Au the isomer shift comes out as +4.79 mm/s.", "By Löwdin's projections in the DFT code, Au's d orbitals hold 9.52 electrons, and dxy + dx²−y² − (dxz + dyz)/2 − dz² is −0.01, with z along the axis of Vzz. These counts move charge from anions to cations, so they compare only between sites with like neighbours, and to about 0.03 electron. A positive imbalance makes Vzz more positive, but uneven p orbitals, which aren't counted, often outweigh it.", "The isomer shift is against a source in Pt, from the density at the nucleus by a straight line that is fitted to the measured shifts of 12 sites. It misses those by nearly a fifth of their range, so the shift isn't given as a value."]}, "run_times": {"this_property": ["r²SCAN single point with electric field gradients (8 atoms, 3,630 k-points): 63 s on 4 vCPUs (Intel Xeon).", "r²SCAN single point with electric field gradients on a coarser k-mesh as a check (8 atoms, 1,800 k-points): 51 s on 4 vCPUs (Intel Xeon).", "r²SCAN single point (8 atoms, 882 k-points): 32 s on 4 vCPUs (AMD EPYC).", "Together these used 9.7 vCPU-minutes."]}}